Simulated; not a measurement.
{"formula": "CoMn2O6", "space_group": "P-31m", "property": "one free layer's structure and bands, and the energy to peel it off the crystal", "method": {"name": "r²SCAN+U+rVV10 (U = 2.3 eV on Co and 1.7 eV on Mn), with HSE06 for the gap that is marked so", "program": "dft", "known_error": "Layers with moments or a Hubbard U are all but untested against measurement, and in our tests of r²SCAN+rVV10 on others its exfoliation energies lay within the wide scatter of measurements for three crystals and 35% under the one measurement for a fourth, the gaps of 11 monolayers were on average a fifth narrower than tunnelling spectra give on a substrate (which itself narrows them), and the ionisation energies of three dichalcogenides were within 0.15 eV of the usual values on a substrate, so that with the narrow gaps their affinities came out 0.4 to 0.6 eV too large, while wide-gap BN's ionisation energy was 1.5 eV too small. Those tests were all without HSE06."}, "notes": ["The layer's gap and levels depend on the Hubbard U, and on the program: in our tests on three such layers, two programs' gaps differed by 0.03 to 0.5 eV.", "The layer's values leave out spin–orbit coupling.", "The free layer keeps the order of spins that it has within the crystal, and no other was tried.", "The shortest contact between the crystal's layers is O–O.", "The layer was relaxed with about 14 Å of vacuum between its images, keeping its symmetry, and wasn't tested for distortions or unstable vibrations. Its cell is converged to about 0.3% by its stress, with any steps made between relaxations in fixed cells.", "The space group and the ground state are the bulk crystal's, as are the sizes of the errors in the later notes, though their warnings about the method hold for the layer too.", "The remaining notes are on the crystal's structure and ground state.", "In our tests on oxides, the gap in r²SCAN with a U missed measured ones by 0.5 eV on average, and was about as often too wide as too narrow.", "r²SCAN+U+rVV10 can choose the wrong magnetic order, or give one to a crystal that really has none."], "caution": "Some of these results are doubtful; see the notes after them.", "values": {"exfoliation_energy_meV_per_Å2": 21.0, "exfoliation_energy_meV_per_atom": 49, "exfoliation_energy_from_a_better_stacking_meV_per_Å2": 21.9, "layer_band_gap_eV": 2.12, "layer_gap_is_direct": false, "layer_least_direct_gap_within_one_spin_eV": 2.25, "layer_valence_top_at": "M", "layer_conduction_bottom_at": "Γ", "layer_band_gap_hse06_eV": 3.0, "layer_ionisation_energy_eV": 8.83, "layer_electron_affinity_eV": 6.72, "layer_magnetic_order": "ferromagnetic", "layer_net_moment_μB_per_formula_unit": 7.0, "layer_thickness_between_outermost_nuclei_Å": 1.89, "layer_strain_when_freed_percent": 0.0, "layer_spacing_in_the_crystal_Å": 4.41, "shortest_contact_between_layers_Å": 3.0}, "structure": {"free_layer": {"layer_group_in_its_standard_setting": "p-31m", "cell": {"a": 4.924, "b": 4.924, "gamma": 120.0}, "columns": ["element", "x", "y", "height_Å", "moment_within_its_sphere_μB"], "atoms": [["Co", 0.0, 0.0, 0.0, 1.17], ["Mn", 0.3333, 0.6667, 0.0, 2.68], ["Mn", 0.6667, 0.3333, 0.0, 2.68], ["O", 0.0, 0.3307, -0.945, -0.07], ["O", 0.3307, 0.0, -0.945, -0.07], ["O", 0.6693, 0.6693, -0.945, -0.07], ["O", 0.0, 0.6693, 0.945, -0.07], ["O", 0.3307, 0.3307, 0.945, -0.07], ["O", 0.6693, 0.0, 0.945, -0.07]], "relaxed_in": "r²SCAN+U+rVV10 (U = 2.3 eV on Co and 1.7 eV on Mn)"}, "bulk_crystal": {"cell": {"a": 4.924, "c": 4.412}, "sites": [["Co", "1a", 0, 0, 0], ["Mn", "2c", "1/3", "2/3", 0], ["O", "6k", 0.3308, 0, 0.2141]], "relaxed_in": "r²SCAN+U+rVV10 (U = 2.3 eV on Co and 1.7 eV on Mn)", "starting_structure": "a calculated one from the Alexandria database"}}, "ground_state": {"method": "r²SCAN+U+rVV10", "program": "dft", "energy_above_hull_meV_per_atom": 124, "magnetic_order": "ferromagnetic"}, "notes_on_the_results": {"notes": ["Those differ slightly, which adds to the error of any difference between the runs, and can by itself fail a check.", "By an estimate from runs of rigid layers, the crystal would gain 0.9 meV/Å² by sliding its layers to another stacking.", "The edges of the layer's gap belong to opposite spins.", "Where the edges lie is less sure than the gap, since other valleys may come close.", "In HSE06, by the DFT code, at the same positions and without spin–orbit coupling, the layer's gap is 3.00 eV. The crystal's gap in HSE06 is 2.61 eV.", "Its electrons with a Hubbard U keep the orbitals that they fill in the crystal."]}, "run_times": {"this_property": ["r²SCAN+U+rVV10 single point, 7 runs (9 atoms, spin-polarised): from 9 s to 22 s (both of those: 150 k-points) on 4 vCPUs (Intel Xeon), summing to 99 s.", "r²SCAN+U+rVV10 relaxation in a fixed cell, 2 runs (9 atoms, 25 k-points, spin-polarised, cell with vacuum): 33 s (3 steps) and 39 s (4 steps) on 4 vCPUs (Intel Xeon).", "r²SCAN+U+rVV10 single point with band energies, 2 runs (9 atoms, 25 k-points, spin-polarised, cell with vacuum): 15 s (bands at 30 k-points) and 39 s (bands at 48 k-points) on 16 vCPUs.", "HSE06 single point with band energies, 2 runs (9 atoms, bands at 4 k-points, spin-polarised): 44 s (48 k-points) and 45 s (96 k-points) on 16 vCPUs.", "HSE06 single point with band energies (9 atoms, 96 k-points, bands at 4 k-points, spin-polarised): 59 s on 16 vCPUs (AMD EPYC).", "PBEsol+U single point, 2 runs (9 atoms, 36 k-points, spin-polarised): 4 to 5 s each on 4 vCPUs (Intel Xeon).", "PBEsol+U search for the lowest filling of the orbitals (9 atoms, 36 k-points, spin-polarised, light settings): 24 s on 4 vCPUs (AMD EPYC).", "Together these used 67 vCPU-minutes."]}}